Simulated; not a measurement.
{"title": "On α-cristobalite SiO₂(101) with 4.9 F per nm², one Si atom takes 1 tfac in exchange for the surface's halide", "sort": "ligand exchange", "process": "A model of a step in thermal atomic layer etching. Materials and reagents are varied systematically, so this pair needn't be a known or workable etch.", "surface": "α-cristobalite SiO₂(101) with 4.9 F per nm². The reacting atom is one of the top Si atoms, chosen for its bonds to F. It starts with 3 O and 1 F as neighbours, of which 1 F is terminal.", "notation": "Each energy is that of its equation's right side less the left, so it's negative where energy is released. What isn't in square brackets is a gas. tfac is trifluoroacetylacetonate.", "series": [{"series": "On fluorides and fluorinated surfaces, a metal atom takes 1 tfac in exchange for the surface's halide", "what_changes": "the surface", "here": "α-cristobalite SiO₂(101) with 4.9 F per nm²"}, {"series": "On α-cristobalite SiO₂(101) with 4.9 F per nm², one Si atom takes 1 of an anionic ligand in exchange for the surface's halide", "what_changes": "the ligand", "here": "tfac"}], "method": {"slab": "The slab was cut from the bulk crystal, with two sheets of tetrahedra. Its lowest layers are held at the bulk's places, and their cut bonds are capped with H. Its top was annealed with the learned potential PET-MAD-S 1.6, and r²SCAN+rVV10 then chose among several forms. For this record DFT relaxed all but the 40 held atoms of the slab's 104 (Si₃₂H₈O₅₆F₈), in a periodic cell of 12.86 by 12.86 Å at 99° (1.63 nm²) that is 27.5 Å high.", "dft": "Plane-wave PAW DFT in our DFT code, with a cutoff of 570 eV (around which the plane waves fade out), the Γ point alone, Gaussian smearing of 0.02 eV and a dipole correction. Each gas is one molecule in a box, at the same cutoff. Structures were converged on r²SCAN+rVV10's own forces, to 0.03 eV/Å unless a doubt says otherwise, by our optimiser, in which a learned potential only chooses the next point. Each energy is then a single point with a search for lower electronic states, magnetic ones included. The values in HSE06-D3(BJ), rev-vdW-DF2, RPBE and ωB97M-V are such single points on r²SCAN+rVV10's structures, and not those methods' own minima or saddles. RPBE has no dispersion term, so can put a state that dispersion binds, as it does a large adsorbed molecule, far too high.", "search": "Each changed surface was searched with the potential PET-MAD-S 1.6, learned from r²SCAN without spin, with D3(BJ) added, in 144 relaxations from random starts, short hot dynamics, ligands placed anew and hops of anions. Only forms in which every ligand is whole and bonded to the reacting atom, and no other metal atom has moved by over 1.6 Å, were counted. Molecules' shapes and spins were searched with the learned potential OrbMol-v2. DFT relaxed the lowest one or few of each, and its own lowest is given. A lower form may exist."}, "known_errors": ["This sort missed our check against the temperatures at which chlorosilanes and TiCl₄ begin to etch fluoride powders, which tests only an order. Over 17 cases, the energy of an atom's whole removal from one flat face in r²SCAN+rVV10 put 28 of 38 like pairs (74%) in the measured order, where the mark was 75% and chance gives 50%. Those cases rest on seven slabs, and no other ligand or sort of surface was tested.", "A search with twice the effort and another seed led DFT to a form of one of the changed surfaces over 0.1 eV lower in 11 of 46 repeated cases (by up to 1.33 eV). Those repeats were made without any deeper search. On halides, slabs with 1.5 to 2.1 times the atoms changed 12 cases' energies by 0.076 eV on average (2.1% of their mean size), and by at most 0.22. VASP, on the same structures and where it found the same total moments, changed 26 cases' energies by 0.035 eV on average (1.3% of their mean size), and by at most 0.18. A finer k-mesh changed 24 cases' energies by 0.007 eV on average (0.2% of their mean size), and by at most 0.08.", "With two or more ligands on the atom, one search alone can miss a far lower form. ", "Molecules and crystals passed our check of the changes between like cases, against measured or tabulated enthalpies, which include the vibrations that these energies lack. r²SCAN+rVV10's mean errors, with their shares of the enthalpies' mean size, were 0.17 eV (5%) for 19 sublimations of halides, 0.10 eV (9%) for 13 gaseous dimers and adducts, 0.31 eV (33%) for 9 gas reactions that each exchange two to four F for Cl (half of it from InF₃ alone) and 0.33 eV (35%) for 4 reactions that form gaseous acetylacetonates. In the first two groups its values mostly lie above the enthalpies. On r²SCAN+rVV10's structures the four shares were 4, 8, 50 and 52% in HSE06-D3(BJ); 11, 10, 39 and 46% in rev-vdW-DF2; 43, 42, 41 and 53% in RPBE; 4, 5, 35 and 24% in ωB97M-V.", "Energies are electronic ones, extrapolated to no smearing, with no zero-point, thermal or entropy terms and no spin–orbit coupling. They hold for this slab and coverage, and the slab's size wasn't varied for this case.", "These are differences between minima. No barrier was calculated, nor any decomposition of the ligands, and each gas is the one written molecule, though some would condense or form larger ones."], "values": [{"quantity": "energy to take up the last ligand from its acid", "definition": "[the starting surface] + Htfac → [the surface with 1 tfac on its Si atom and 1 F fewer] + HF", "eV": {"r²SCAN+rVV10": 0.64, "HSE06-D3(BJ)": 0.61, "rev-vdW-DF2": 0.67, "RPBE": 1.37, "ωB97M-V": 0.52}, "agreement": "The 4 methods with dispersion agree on the sign, and span 0.15 eV, or 23% of r²SCAN+rVV10's value. RPBE, without dispersion, has the same sign as r²SCAN+rVV10."}], "states": {"about": "All of these are r²SCAN+rVV10's, unless a key names another method. An atom's number is its place in the cell, and a bonded neighbour is any atom within about 1.3 times the sum of the covalent radii. A slab's gap and edges are those of the whole thin slab at its k-points, surface states and underside included, so they aren't the material's own. The dipole is the whole cell's, and is positive where its positive end is on top. Numbers differ from state to state. Positions are those of the reacting atom, its ligands and their bonded neighbours, or of the atoms around a vacancy, with the vacuum along +z.", "each": [{"state": "the starting surface", "formula": "Si₃₂H₈O₅₆F₈", "bonded_neighbours_Å": {"Si82": "F102 1.57, O86 1.61, O80 1.61, O58 1.62"}, "bonds_that_tie_it_to_the_surface_Å": {"Si82": [1.61, 1.61, 1.62]}, "bader_charges_e": {"Si82": 3.37}, "gap_eV": {"r²SCAN+rVV10": 7.07, "HSE06-D3(BJ)": 8.23}, "band_edges_from_the_vacuum_eV": {"r²SCAN+rVV10": {"highest_filled": -9.39, "lowest_empty": -2.32}, "HSE06-D3(BJ)": {"highest_filled": -10.29, "lowest_empty": -2.06}}, "dipole_e_Å": -1.07, "positions_Å": "O58 3.66 1.54 11.73; O80 2.19 3.58 12.39; Si82 3.50 2.74 12.79; O86 4.80 3.69 12.83; F102 3.30 2.15 14.23"}, {"state": "the surface with 1 tfac on its Si atom and 1 F fewer", "formula": "Si₃₂C₅H₁₂O₅₈F₁₀", "other_starts_relaxed_by_dft_lie_higher_by_eV": [0.01, 0.02, 0.03], "bonded_neighbours_Å": {"Si82": "O80 1.63, O86 1.63, O58 1.68, O113 1.70, O104 1.98"}, "bonds_that_tie_it_to_the_surface_Å": {"Si82": [1.63, 1.63, 1.68]}, "ligands'_bonds_to_metal_atoms_Å": ["tfac: O104–Si82 1.98, O113–Si82 1.70"], "rise_from_its_starting_place_Å": 0.17, "bader_charges_e": {"Si82": 3.36, "O104": -1.25, "O113": -1.39, "sum over the ligands": -0.82}, "gap_eV": {"r²SCAN+rVV10": 3.72, "HSE06-D3(BJ)": 4.61}, "band_edges_from_the_vacuum_eV": {"r²SCAN+rVV10": {"highest_filled": -7.45, "lowest_empty": -3.73}, "HSE06-D3(BJ)": {"highest_filled": -7.98, "lowest_empty": -3.37}}, "dipole_e_Å": -0.34, "positions_Å": "O58 3.68 1.60 11.77; O80 2.18 3.52 12.38; Si82 3.51 2.79 12.96; O86 4.98 3.47 12.80; O104 3.33 4.16 14.38; C105 2.65 4.04 15.42; C106 2.48 5.31 16.25; F107 3.51 5.41 17.12; F108 2.47 6.40 15.49; F109 1.35 5.28 16.97; C110 2.13 2.83 15.89; C111 2.49 1.66 15.27; C112 2.14 0.32 15.80; O113 3.21 1.62 14.17; H114 1.53 2.81 16.79; H115 3.04 -0.27 15.94; H116 1.54 -0.21 15.06; H117 1.59 0.40 16.73"}, {"state": "Htfac", "formula": "C₅H₅O₂F₃", "bonded_neighbours_Å": {"H1": "O11 1.02"}, "bader_charges_e": {"H1": 0.65, "O11": -1.19}}, {"state": "HF", "formula": "HF", "bonded_neighbours_Å": {"H1": "F2 0.92"}, "bader_charges_e": {"H1": 0.72, "F2": -0.72}}]}, "run_times": ["r²SCAN+rVV10 relaxation in our DFT code, with the learned potential PET-MAD choosing the steps, 5 runs (104 to 117 atoms): 38 to 214 s each on 16 vCPUs (AMD EPYC, Intel Xeon).", "r²SCAN+rVV10 single point in our DFT code, with a search for lower electronic states, 5 runs (104 to 117 atoms): 57 to 262 s each on 16 vCPUs (AMD EPYC, Intel Xeon).", "search for low forms with the learned potential PET-MAD and D3(BJ) (104 atoms): 2,280 s on 32 vCPUs (AMD EPYC).", "rev-vdW-DF2 single point in our DFT code, with a search for lower electronic states, 2 runs (104 to 117 atoms): 32 to 75 s each on 16 vCPUs (AMD EPYC, Intel Xeon 6975P-C).", "RPBE single point in our DFT code, with a search for lower electronic states, 2 runs (104 to 117 atoms): 24 to 72 s each on 16 vCPUs (AMD EPYC, Intel Xeon).", "HSE06-D3(BJ) single point in our DFT code, with a search for lower electronic states (104 atoms): 127 s on 16 vCPUs (AMD EPYC).", "ωB97M-V single point in our DFT code, with a search for lower electronic states (104 atoms): 360 s on 16 vCPUs (AMD EPYC).", "search for low forms with the learned potential PET-MAD and D3(BJ) (117 atoms): 1,194 s on 16 vCPUs (Intel Xeon).", "HSE06-D3(BJ) single point in our DFT code, with a search for lower electronic states (117 atoms): 16 s on one H100.", "ωB97M-V single point in our DFT code, with a search for lower electronic states (117 atoms): 38 s on one H100.", "search for a molecule's low forms with the learned potential OrbMol-v2, 2 runs (2 to 15 atoms): 16 to 101 s each on 8 vCPUs (AMD EPYC).", "r²SCAN+rVV10 relaxation of a molecule in our DFT code, with the learned potential OrbMol-v2 choosing the steps, 2 runs (2 to 15 atoms): 12 to 47 s each on 16 vCPUs (AMD EPYC).", "r²SCAN+rVV10 single point of a molecule in our DFT code, with a search for lower electronic states (15 atoms): 43 s on 16 vCPUs (AMD EPYC).", "rev-vdW-DF2 single point of a molecule in our DFT code, with a search for lower electronic states (15 atoms): 20 s on 16 vCPUs (AMD EPYC).", "RPBE single point of a molecule in our DFT code, with a search for lower electronic states (15 atoms): 10 s on 16 vCPUs (AMD EPYC).", "HSE06-D3(BJ) single point of a molecule in our DFT code, with a search for lower electronic states (15 atoms): 19 s on one H200.", "ωB97M-V single point of a molecule in our DFT code, with a search for lower electronic states (15 atoms): 22 s on one H200.", "r²SCAN+rVV10 single point of a molecule in our DFT code, with a search for lower electronic states (2 atoms): 32 s on 8 vCPUs (AMD EPYC).", "rev-vdW-DF2 single point of a molecule in our DFT code, with a search for lower electronic states (2 atoms): 18 s on 8 vCPUs (AMD EPYC).", "RPBE single point of a molecule in our DFT code, with a search for lower electronic states (2 atoms): 9 s on 8 vCPUs (AMD EPYC).", "HSE06-D3(BJ) single point of a molecule in our DFT code, with a search for lower electronic states (2 atoms): 19 s on 8 vCPUs (AMD EPYC).", "ωB97M-V single point of a molecule in our DFT code, with a search for lower electronic states (2 atoms): 66 s on 8 vCPUs (AMD EPYC)."]}